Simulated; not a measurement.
{"formula": "SrCu2SiS4", "space_group": "I222", "property": "phonon spectrum", "method": {"name": "harmonic phonons by finite displacements in r²SCAN", "program": "Our DFT code for the forces and phonopy 4.13 for the interpolation, with our own scripts for the force constants and sums", "known_error": "In our tests of r²SCAN, 11 of 136 crystals with a measured structure had an imaginary mode, and in 7 crystals whose lowest mode was at 20i to 73i cm⁻¹, VASP's lay within 9 cm⁻¹ of it."}, "notes": ["The force constants are from frozen waves at 5 distinct wavevectors, on a superlattice that is at least 12 Å across.", "The LO–TO splitting is from Born charges and ε∞ found by perturbation theory in our DFT code with r²SCAN.", "The optical frequencies at Γ are without the shift of the longitudinal modes.", "The zone's boundary is listed only where a wave doubles the cell.", "The dispersion's lines are in the reciprocal axes of the conventional cell, and run from Γ up to the wave that doubles the primitive cell. A point with * is interpolated, which is least sure for the lowest branches, and can make a real mode imaginary. At ζ = 0 the longitudinal modes have their shift for that direction.", "A negative frequency is an imaginary one.", "Wavevectors q are in the reciprocal axes of the conventional cell.", "The remaining notes are on the crystal's structure and ground state.", "r²SCAN puts Cu's and Ag's filled d levels too high, so such a compound's gap is typically 0.6 to 1.1 eV too narrow, and can close."], "caution": "Some of these results are doubtful; see the notes after them.", "values": {"has_imaginary_modes": true, "most_imaginary_frequency_cm-1": -58, "most_imaginary_at": "q = (0, 0, 1)", "highest_frequency_cm-1": 534, "optical_frequencies_at_gamma_cm-1": [-46, -44, 66, 71, 72, 85, 134, 153, 168, 189, 203, 226, 256, 271, 284, 327, 338, 388, 504, 506, 511], "highest_longitudinal_frequency_at_gamma_cm-1": 534, "frequencies_at_zone_boundary_cm-1": {"q = (0, 0, 1)": [-58, -28, 48, 72, 78, 92, 102, 103, 106, 148, 151, 161, 182, 204, 222, 227, 266, 304, 328, 333, 395, 511, 525, 531], "q = (0, 1/2, 1/2)": [-47, -35, 54, 55, 63, 77, 82, 84, 127, 128, 157, 160, 181, 211, 227, 238, 276, 288, 326, 337, 393, 510, 510, 529], "q = (1/2, 0, 1/2)": [-44, -40, 54, 60, 70, 81, 96, 107, 114, 119, 133, 162, 169, 203, 210, 260, 291, 293, 319, 331, 394, 510, 519, 528], "q = (1/2, 1/2, 0)": [-43, -31, 54, 58, 71, 72, 87, 98, 115, 132, 138, 158, 169, 206, 210, 262, 285, 298, 318, 330, 393, 513, 520, 520]}, "dispersion_cm-1": {"(ζ, 0, 0)": {"ζ = 0": [-44, -39, 0, 0, 0, 66, 72, 76, 85, 134, 153, 180, 189, 203, 226, 256, 271, 284, 333, 338, 388, 506, 511, 534], "ζ = 1/4*": [-40, -39, 36, 46, 58, 68, 72, 91, 100, 132, 144, 171, 180, 199, 207, 263, 281, 286, 331, 335, 390, 510, 514, 529], "ζ = 1/2*": [-45, -39, 51, 61, 73, 79, 89, 94, 111, 130, 143, 157, 172, 196, 215, 261, 287, 293, 317, 334, 395, 518, 520, 520], "ζ = 3/4*": [-55, -33, 52, 64, 76, 85, 96, 96, 103, 141, 150, 160, 169, 216, 226, 238, 274, 300, 326, 327, 397, 513, 523, 528], "ζ = 1": [-58, -28, 48, 72, 78, 92, 102, 103, 106, 148, 151, 161, 182, 204, 222, 227, 266, 304, 328, 333, 395, 511, 525, 531]}, "(0, ζ, 0)": {"ζ = 0": [-46, 0, 0, 0, 32, 66, 71, 72, 101, 134, 164, 168, 195, 203, 226, 256, 271, 284, 327, 344, 388, 504, 506, 534], "ζ = 1/4*": [-47, -12, 27, 39, 52, 70, 71, 78, 101, 133, 158, 166, 188, 211, 226, 250, 276, 281, 327, 342, 390, 505, 510, 531], "ζ = 1/2*": [-44, -41, 41, 65, 67, 81, 86, 93, 105, 133, 150, 161, 181, 218, 227, 234, 273, 289, 328, 336, 394, 507, 518, 526], "ζ = 3/4*": [-54, -35, 46, 69, 76, 89, 98, 104, 107, 140, 155, 156, 180, 214, 221, 228, 268, 300, 328, 333, 395, 510, 525, 527], "ζ = 1": [-58, -28, 48, 72, 78, 92, 102, 103, 106, 148, 151, 161, 182, 204, 222, 227, 266, 304, 328, 333, 395, 511, 525, 531]}, "(0, 0, ζ)": {"ζ = 0": [-46, -44, 0, 0, 0, 66, 71, 74, 85, 153, 162, 168, 189, 203, 226, 259, 271, 296, 327, 338, 388, 504, 511, 534], "ζ = 1/4*": [-51, -36, 23, 34, 39, 67, 75, 78, 89, 151, 153, 166, 186, 209, 226, 248, 278, 295, 327, 338, 389, 506, 513, 532], "ζ = 1/2*": [-56, -25, 48, 48, 67, 68, 87, 99, 100, 134, 154, 162, 181, 214, 226, 231, 277, 298, 327, 337, 393, 509, 518, 529], "ζ = 3/4*": [-58, -26, 49, 70, 70, 82, 99, 107, 108, 137, 154, 159, 180, 209, 223, 227, 270, 302, 328, 335, 395, 511, 523, 530], "ζ = 11/12*": [-58, -28, 48, 71, 77, 90, 102, 104, 106, 146, 151, 161, 182, 204, 223, 227, 266, 304, 328, 334, 395, 511, 525, 531], "ζ = 1": [-58, -28, 48, 72, 78, 92, 102, 103, 106, 148, 151, 161, 182, 204, 222, 227, 266, 304, 328, 333, 395, 511, 525, 531]}}, "density_of_states": {"bin_width_cm-1": 40, "percent_of_modes": [1, 15, 14, 10, 8, 9, 5, 7, 8, 4, 0, 0, 8, 5], "percent_imaginary": 8.3}, "mean_frequency_cm-1": null, "zero_point_energy_meV_per_atom": null, "vibrational_entropy_J_per_K_mol_atoms": null, "isochoric_heat_capacity_J_per_K_mol_atoms": null}, "structure": {"cell": {"a": 6.17, "b": 6.789, "c": 7.741}, "sites": [["Sr", "2a", 0, 0, 0], ["Cu", "4j", 0, 0.5, 0.179], ["Si", "2c", 0, 0, 0.5], ["S", "8k", 0.2008, 0.1801, 0.34]], "relaxed_in": "r²SCAN", "starting_structure": "a calculated one from the Alexandria database"}, "ground_state": {"method": "r²SCAN", "program": "our DFT code", "energy_above_hull_meV_per_atom": 39, "magnetic_order": "none"}, "notes_on_the_results": {"notes": ["There are imaginary modes at 5 of the 5 wavevectors that were calculated. The lowest calculated mode is 58i cm⁻¹ at the zone-boundary point q = (0, 0, 1). It has 93% of its kinetic energy on Cu, and moves the atoms mostly along b. Cu moves furthest. So the crystal would distort at 0 K, unless zero-point motion prevents it. Heat can make such a structure stable, which harmonic phonons can't show.", "The sums over the modes don't count as values, since they need every mode to be real. With every imaginary mode, which is 8.3% of all, taken as a real one of the same size, the sums over the zone give a mean frequency of 212 cm⁻¹, a zero-point energy of 39.5 meV per atom, and at 298 K an entropy of 33.2 and a heat capacity of 22.2 J/(K·mol of atoms). The lowest gap in the spectrum runs from 304 to 317 cm⁻¹."]}, "run_times": {"this_property": ["Our DFT code, r²SCAN single point, 15 runs (8 atoms, 192 k-points): 18 to 37 s each on 4 vCPUs, summing to 6.6 min.", "Our DFT code, r²SCAN single point, 43 runs (16 atoms, 96 k-points): 12 to 31 s each on 16 vCPUs, summing to 11 min.", "Our DFT code, r²SCAN DFPT permittivity and Born charges with their ground state (8 atoms, 5×5×5 k-mesh, further k-points of its own for the field's response): 18 s on 16 vCPUs (AMD EPYC).", "phonopy, phonon spectrum and thermal properties from given force constants (8 atoms): 3 s on 4 vCPUs (Intel Xeon).", "phonopy, phonon density of states from given force constants (8 atoms): 2 s on 4 vCPUs (Intel Xeon).", "phonopy, phonon dispersion from given force constants (8 atoms): 1 s on 4 vCPUs (Intel Xeon).", "Together these used 3.5 vCPU-hours."]}}